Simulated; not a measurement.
{"material": "amorphous In₅₆Ge₂₃Si₂₁ oxide", "family": "amorphous oxide semiconductors", "design": {"base": "In", "second": "Ge", "second_percent": 23, "third": "Si", "third_percent": 21, "fourth": null, "fourth_percent": 0}, "nominal_atomic_percent": {"Ge": 8.46, "In": 20.59, "O": 63.24, "Si": 7.72}, "method": "The learned potential PET-MAD-S 1.6 cooled 6 melts of about 99 atoms (starting temperature 3600 to 4100 K) at 79 to 91 K/ps, with its pressure corrected to DFT's, to 45% of their starting temperature, and then to 300 K in a few ps. r²SCAN+rVV10 then relaxed each glass's atoms and volume at 0 K. Springs kept the hot anions from pairing. So fast a quench leaves more disorder than a real glass has, and the composition may really crystallise or unmix. VASP then calculated the cells in r²SCAN+rVV10 at one k-point, without spin. A cell counts as relaxed if no force is over 0.15 eV/Å. A learned potential proposes how the ions follow a strain or a field, and directions in which it slides are pinned. That can leave one cell's modulus a fifth too high. The moduli are Voigt's averages, an upper bound. Neighbours are counted within 1.32 times the cation's usual distance to its three nearest anions, and their means are over the cations. The mean bond length averages each kind of bond's median. The formation energy is from the elements' crystals and molecules, whose runs had their own cutoff and k-meshes, with no correction. The electrons' responses are plain r²SCAN's. The spectrum is of independent electrons on a finer mesh, with the empty bands raised by HSE06's shift. Tauc's line is fitted where α is 30,000 to 200,000 per cm, and no gap is given where it ends well below the cells' lowest transitions. The index is at 633 nm, from ε∞ in a finite field, with that spectrum's dispersion.", "check_against_measurements": {"summary": "Against measurements on dense films and bulk glasses of oxides and oxynitrides, this method's mean error, and its root-mean-square error in a change, were: density 1% low and 5% (45 cases); Young's modulus 18% low and 21% (29 cases); index 1% high and 3% (34 cases); dielectric constant κ 3% low and 37% (76 cases); Tauc gap 13% low and 23% (31 cases, and 1 with no value). Over amorphous materials of all sorts, they were 1% high and 2% for 50 bond lengths, and 1% high and 13% for 53 coordination numbers. No formation energy or thermal conductivity was compared.", "properties": {"density": {"bar": "met", "least_change_taken_as_resolved": "12%"}, "Young's modulus": {"bar": "missed, with an error in a change of 21% (23% among films), against a bar of 11% and 64% for predicting no change", "least_change_taken_as_resolved": "26%"}, "refractive index": {"bar": "missed, with an error in a change of 4.1% among films, against a bar of 3.5% and 19% for predicting no change", "least_change_taken_as_resolved": "7%"}, "dielectric constant κ": {"bar": "missed, with an error in a change of 37% (45% among films), against a bar of 15% and 90% for predicting no change", "least_change_taken_as_resolved": "57%"}, "mean bond length": {"bar": "missed, with an error in a change of 2.7% among films, against a bar of 2% and 22% for predicting no change", "least_change_taken_as_resolved": "4%"}, "mean coordination number": {"bar": "missed, with an error in a change of 13% (15% among films), against a bar of 10% and 69% for predicting no change", "least_change_taken_as_resolved": "17%"}}}, "density_g_per_cm3": {"mean": 5.407, "standard_error": 0.043, "cells": 6}, "youngs_modulus_gpa": {"mean": 93.39, "standard_error": 2.404, "cells": 6}, "refractive_index": {"mean": 1.885, "standard_error": 0.01, "cells": 4}, "static_dielectric_constant": {"mean": 10.895, "standard_error": 0.32, "cells": 4}, "mean_coordination": {"mean": 5.023, "standard_error": 0.016, "cells": 6}, "mean_bond_length_angstrom": {"mean": 1.993, "standard_error": 0.004, "cells": 6}, "formation_energy_ev_per_atom": {"mean": -2.04, "standard_error": 0.009, "cells": 6}, "reuss_lower_bound_on_youngs_modulus_gpa": 84.696, "neighbours": {"Ge": {"O": {"number": 4.4, "median_distance_angstrom": 1.782}}, "In": {"O": {"number": 5.664, "median_distance_angstrom": 2.155}}, "O": {"Ge": {"number": 0.587, "median_distance_angstrom": 1.782}, "In": {"number": 1.843, "median_distance_angstrom": 2.155}, "Si": {"number": 0.491, "median_distance_angstrom": 1.633}}, "Si": {"O": {"number": 4.0, "median_distance_angstrom": 1.633}}}, "notes_on_the_results": {"remarks": ["HSE06's highest filled and lowest empty levels at Γ, which may be a defect's, lie 3.07, 2.98, 3.19, 3.00 eV apart in the cells. It puts the six levels on each side of the gap 1.17 eV further apart, on average, than r²SCAN does.", "No Tauc gap is given, since the fitted line ends below the cells' lowest transitions.", "The cells' own indices are 1.887, 1.912, 1.864, 1.878, and those cells' mean density is 5.362 g/cm³."]}, "run_times": ["melt and quench on the learned potential PET-MAD-S 1.6 (with VASP's single points, to correct its pressure), 6 runs (98 to 103 atoms): 3,124 to 14,329 s each on 16 vCPUs (AMD EPYC, Intel Xeon).", "r²SCAN+rVV10 relaxation in VASP, 6 runs (98 to 103 atoms): 735 to 8,930 s each on 16 vCPUs (AMD EPYC).", "r²SCAN response to a field in VASP, 4 runs (98 atoms): 1,321 to 2,398 s each on 16 vCPUs (AMD EPYC, Intel Xeon).", "r²SCAN+rVV10 force constants in VASP, 4 runs (98 atoms): 1,177 to 2,237 s each on 16 vCPUs (AMD EPYC).", "r²SCAN+rVV10 elastic constants in VASP, 6 runs (98 to 103 atoms): 2,263 to 3,655 s each on 16 vCPUs (AMD EPYC).", "HSE06 levels in VASP, 4 runs (98 atoms): 167 to 354 s each on 16 vCPUs (AMD EPYC, Intel Xeon).", "r²SCAN optical spectrum in VASP, 4 runs (98 atoms): 1,367 to 2,161 s each on 16 vCPUs (AMD EPYC, Intel Xeon)."]}